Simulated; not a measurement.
{"formula": "HfNi2Ga5", "space_group": "I4/mmm", "property": "electric field gradients and quadrupole couplings", "method": {"name": "r²SCAN", "program": "dft", "known_error": "In our tests on 74 crystals, 83 quadrupole couplings of various elements lay typically 10% from the measured ones, and within 25% four times in five, though small ones can be far off."}, "notes": ["The gradients are for atoms at rest. Vzz is the tensor's principal value of largest size. A coupling is the size of eQVzz/h, for the isotope's tabulated quadrupole moment Q (Stone, IAEA, INDC(NDS)-0833, 2021). A site's number counts its element's sites in the structure's order.", "Spin–orbit coupling is left out, which can move the gradients at and beside Hf. In our tests it moved some heavy elements' by next to nothing, and Bi's in Bi₂Se₃ by over half."], "caution": "Some of these results are doubtful; see the notes after them.", "values": {"sites": {"Hf": {"Vzz_1e21_V_per_m2": -1.28, "asymmetry": 0.0, "isotope": "177Hf", "quadrupole_coupling_size_MHz": 104, "highest_NQR_line_MHz": 22.3}, "Ni": {"Vzz_1e21_V_per_m2": null}, "Ga1": {"Vzz_1e21_V_per_m2": 9.66, "asymmetry": 0.0, "Vzz_axis": "along c", "isotope": "69Ga", "quadrupole_coupling_size_MHz": 39.9, "highest_NQR_line_MHz": 20.0}, "Ga2": {"Vzz_1e21_V_per_m2": 5.75, "asymmetry": 0.39, "Vzz_axis": "at right angles to c", "isotope": "69Ga", "quadrupole_coupling_size_MHz": 23.8, "highest_NQR_line_MHz": 12.2}}}, "structure": {"cell": {"a": 3.961, "c": 14.601}, "sites": [["Hf", "2a", 0, 0, 0], ["Ni", "4e", 0, 0, 0.238], ["Ga", "2b", 0, 0, 0.5], ["Ga", "8g", 0, 0.5, 0.1462]], "relaxed_in": "r²SCAN", "starting_structure": "a calculated one from the Alexandria database"}, "ground_state": {"method": "r²SCAN", "program": "dft", "energy_above_hull_meV_per_atom": 46, "magnetic_order": "none"}, "notes_on_the_results": {"notes": ["In 10²¹ V/m², Vzz comes out as +0.19 (asymmetry 0.00) at Ni. That isn't given as a value, since it changes much with the k-points.", "By Löwdin's projections, Ga1's p orbital along the axis of Vzz holds 0.54 electrons, and the two across it 0.76 each on average; Ga2's p orbital along the axis of Vzz holds 0.70 electrons, and the two across it 0.80 each on average. These counts move charge from anions to cations, so they compare only between sites with like neighbours, and to about 0.03 electron. In our tests such counts followed large changes of a gradient, but not always those of about 10%.", "At Hf, a coarser mesh of k-points may change the gradient by up to a quarter, or by 0.04 × 10²¹ V/m² where it is small."]}, "run_times": {"this_property": ["r²SCAN single point with electric field gradients (8 atoms, 3,456 k-points): 21 s on 16 vCPUs (AMD EPYC).", "r²SCAN single point with electric field gradients (8 atoms, 1,728 k-points): 42 s on 4 vCPUs (AMD EPYC).", "r²SCAN single point (8 atoms, 800 k-points): 27 s on 4 vCPUs (AMD EPYC).", "Together these used 10 vCPU-minutes."]}}